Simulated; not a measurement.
{"formula": "K2Cu3InF12", "space_group": "C2/m", "property": "band gap", "method": {"name": "HSE06, without phonons or spin–orbit coupling", "program": "dft", "known_error": "In our tests HSE06 left no gap in two magnets that are measured to have one of about 1 eV or more."}, "notes": ["The calculation keeps the crystal's symmetry, so it could miss a gap that needs orbitals or charges to order, or atoms to pair.", "The remaining notes are on the crystal's structure and ground state.", "Without a U, r²SCAN can turn an insulating oxide or halide with moments into a metal.", "r²SCAN can give a metal moments that are too large, or that the real one lacks, and can choose the wrong order."], "caution": "The crystal's structure or ground state is in some doubt; see the notes after the results.", "values": {"band_gap_eV": 0.0}, "structure": {"cell": {"a": 11.708, "b": 7.344, "c": 7.589, "beta": 124.76}, "sites": [["K", "4i", 0.4071, 0, 0.6943], ["Cu", "2a", 0, 0, 0], ["Cu", "4e", 0.25, 0.25, 0], ["In", "2c", 0, 0, 0.5], ["F", "4i", 0.1407, 0, 0.4288], ["F", "4i", 0.3062, 0, 0.9916], ["F", "8j", 0.093, 0.2272, 0.7113], ["F", "8j", 0.1343, 0.1831, 0.0942]], "relaxed_in": "r²SCAN", "starting_structure": "a calculated one from the Alexandria database"}, "ground_state": {"method": "r²SCAN", "program": "dft", "energy_above_hull_meV_per_atom": 35, "band_gap_eV": 0.0, "magnetic_order": "antiferromagnetic", "kind_of_order_is_decided_in_this_method": false}, "notes_on_the_results": {"notes": ["The bands touch, cross or nearly do, so any gap is under 0.05 eV.", "The band edges aren't followed once the gap has closed, so how far the bands overlap or have crossed is unknown.", "The remaining notes are on the crystal's structure and ground state.", "The crystal's relaxation began in space group R-3m with 18 atoms in the primitive cell, and didn't keep that symmetry.", "The magnetic order is undecided, since the lowest states are too close to rank with confidence.", "Against the structure on which the magnetic orders were first compared, the lowest one's relaxation strains the crystal by up to 7.4% and shifts atoms by up to 0.69 Å."]}, "run_times": {"this_property": ["HSE06 single point with band energies, 2 runs (36 atoms, 36 k-points, bands at 7 k-points, spin-polarised): 2.0 to 2.8 min each on 32 vCPUs (Intel Xeon).", "PBEsol+U single point, 2 runs (36 atoms, 9 k-points, spin-polarised): 14 to 22 s each on 4 vCPUs (Intel Xeon).", "PBEsol+U search for the lowest filling of the orbitals (36 atoms, 9 k-points, spin-polarised, light settings): 55 s on 4 vCPUs (Intel Xeon).", "Together these used 2.7 vCPU-hours."]}}